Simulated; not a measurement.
{"formula": "Na4Sb3AsSe8", "space_group": "R-3m", "property": "relaxed structure and formation energy", "method": {"name": "r²SCAN+rVV10", "program": "dft"}, "notes": ["A learned potential took the relaxation's first steps, and DFT finished it. No distortion of lower symmetry was looked for, except any that an order of spins or orbitals brings, so the crystal may be unstable against one.", "The values with spin–orbit coupling rest on a further run, with no atom moved. All the others leave it out.", "The hull is built from a list of measured and predicted phases of these elements, in the same method. Most of those were relaxed by a learned potential and then loosely by DFT, which in a few left the potential's cell as it was.", "A label such as Na1 counts that element's sites, in the structure's order.", "Our list of phases has no other structure of this formula, so none was compared.", "Without spin–orbit coupling, a narrow gap in r²SCAN+rVV10 of a compound of Sb, Te, Hg or Tl can be too wide as well as too narrow."], "caution": "Some of these results are doubtful; see the notes after them.", "structure": {"cell": {"a": 8.108, "c": 20.854}, "sites": [["Na", "3a", 0, 0, 0], ["Na", "9e", 0.5, 0, 0], ["Sb", "9d", 0.5, 0, 0.5], ["As", "3b", 0, 0, 0.5], ["Se", "6c", 0, 0, 0.2461], ["Se", "18h", 0.16, 0.84, 0.5766]], "relaxed_in": "r²SCAN+rVV10", "before_relaxation": {"source": "a calculated one from the Alexandria database", "space_group": "R-3m", "cell": {"a": 8.21, "c": 21.254}, "sites": [["Na", "3a", 0, 0, 0], ["Na", "9e", 0.5, 0, 0], ["Sb", "9d", 0.5, 0, 0.5], ["As", "3b", 0, 0, 0.5], ["Se", "6c", 0, 0, 0.2449], ["Se", "18h", 0.1598, 0.8402, 0.5753]]}}, "values": {"formation_energy_eV_per_atom": -0.684, "energy_above_hull_meV_per_atom": 40, "cohesive_energy_eV_per_atom": 3.03, "band_gap_eV": 0.74, "density_g_per_cm3": 4.88, "volume_Å3_per_atom": 24.73, "magnetic_order": "none", "formation_energy_with_spin_orbit_eV_per_atom": -0.677, "band_gap_with_spin_orbit_eV": 0.7, "dimensions_of_bonding": 3, "is_polar": false, "nearest_neighbours_Å": {"As–Se": 2.76, "Sb–Se": 2.87, "Na–Se": 2.96}, "neighbours": {"Na1": "6 Se at 3.08 Å [NaSe₆ octahedron, angles 87 to 93°]", "Na2": "6 Se (2 at 2.96 and 4 at 2.97 Å) [NaSe₆ octahedron, angles 82 to 98°]", "Sb": "6 Se at 2.87 Å [SbSe₆ octahedron, angles 86 to 94°]", "As": "6 Se at 2.76 Å [AsSe₆ octahedron]", "Se1": "3 Sb at 2.87 Å and 3 Na at 2.96 Å", "Se2": "1 As at 2.76 Å, 2 Sb at 2.87 Å and 3 Na (2 at 2.97 and 1 at 3.08 Å)"}, "lowest_mixture_of_other_formulas": [{"formula": "NaSbSe2", "space_group": "C2/c", "share_of_atoms": 0.75, "formation_energy_eV_per_atom": -0.751, "structure_is_by_analogy": true}, {"formula": "NaAsSe2", "space_group": "Pc", "share_of_atoms": 0.25, "formation_energy_eV_per_atom": -0.64, "structure_is_from": "the Materials Project"}], "energy_above_that_mixture_meV_per_atom": 40}, "notes_on_the_results": {"notes": ["Through its 6 Se, Na1 shares edges with 6 Na and 6 Sb, and corners with 6 As. Through its 6 Se, Na2 shares edges with 6 Na, 4 Sb and 2 As, and corners with 6 Sb. Through its 6 Se, Sb shares edges with 6 Na, 4 Sb and 2 As, and corners with 6 Na. Through its 6 Se, As shares edges with 6 Na and 6 Sb, and corners with 6 Na.", "The formation energy is relative to bcc Na, rhombohedral Sb, grey As and trigonal Se.", "No moments survive from a start with parallel spins.", "Whether the band gap is direct is left open, since the calculated cell is nearly 4 copies of a smaller one, whose bands it folds together."], "on_the_method": {"known_error": "On compounds with a large volume per atom in our tests, it missed measured formation enthalpies by 0.06 eV per atom and volumes by 1.7% on average. Its competing phases and elements may have used any of our builds. Put on one zero, their energies agreed within 0.13 meV per atom in nine of ten, but about one magnetic run in fifty ended in another state."}}, "run_times": {"relaxation_and_ground_state": ["The learned potential PET-MAD, first guess at the structure, which DFT may not use (16 atoms): 16 s on 4 vCPUs (AMD EPYC).", "r²SCAN+rVV10 single point, 3 runs (16 atoms): from 6 s (3×3×3 k-mesh) to 9 s (100 k-points) on 4 vCPUs (AMD EPYC), summing to 23 s.", "r²SCAN+rVV10 relaxation (16 atoms, 4×4×4 k-mesh, 5 steps): 6 s on 16 vCPUs (AMD EPYC).", "r²SCAN+rVV10 single point with band energies, 3 runs (16 atoms, 4×4×4 k-mesh): from 6 s (bands at 34 k-points) to 8 s (bands at 22 k-points) on 16 vCPUs (AMD EPYC), summing to 21 s.", "r²SCAN+rVV10+SOC single point with band energies (16 atoms, 3×3×3 k-mesh, bands at 11 k-points): 10 s on 16 vCPUs (AMD EPYC).", "Together these used 12 vCPU-minutes."]}}